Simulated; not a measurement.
{"formula": "ScNiRuGa", "space_group": "F-43m", "property": "relaxed structure and formation energy", "method": {"name": "r²SCAN", "program": "dft", "known_error": "On alloys and other crystals with few anions or none in our tests, it missed measured formation enthalpies by 0.05 eV per atom and volumes by 1.5% on average. Its competing phases and elements may have used one too. Put on one zero, their energies agreed within 0.13 meV per atom in nine of ten, but about one magnetic run in fifty ended in another state."}, "notes": ["A learned potential took the relaxation's first steps, and DFT finished it. No distortion of lower symmetry was looked for, except any that an order of spins or orbitals brings, so the crystal may be unstable against one.", "The hull is built from a list of measured and predicted phases of these elements, in the same method. Most of those were relaxed by a learned potential and then loosely by DFT, which in a few left the potential's cell as it was.", "In our tests the cohesive energies of 22 transition metals missed by 0.4 eV per atom on average, and a compound carries its elements' errors in proportion.", "The states at the Fermi level are averaged over about 0.1 eV.", "Our list of phases has no other structure of this formula, so none was compared."], "values": {"formation_energy_eV_per_atom": -0.562, "energy_above_hull_meV_per_atom": 0, "cohesive_energy_eV_per_atom": 5.02, "band_gap_eV": 0.0, "states_at_fermi_level_per_eV_per_atom": 0.22, "unenhanced_sommerfeld_coefficient_mJ_per_K2_per_mol_of_atoms": 0.51, "density_g_per_cm3": 8.08, "volume_Å3_per_atom": 14.1, "magnetic_order": "none", "dimensions_of_bonding": 3, "is_polar": false, "nearest_neighbours_Å": {"Ni–Ga": 2.64, "Sc–Ru": 2.64}, "neighbours": {"Sc": "4 Ru at 2.64 Å, 4 Ni at 2.64 Å and 6 Ga at 3.04 Å", "Ni": "4 Ga at 2.64 Å, 4 Sc at 2.64 Å and 6 Ru at 3.04 Å", "Ru": "4 Sc at 2.64 Å, 4 Ga at 2.64 Å and 6 Ni at 3.04 Å", "Ga": "4 Ni at 2.64 Å, 4 Ru at 2.64 Å and 6 Sc at 3.04 Å"}, "lowest_mixture_of_other_formulas": [{"formula": "Sc6Ni16Ga7", "space_group": "Fm-3m", "share_of_atoms": 0.453, "formation_energy_eV_per_atom": -0.554, "structure_is_by_analogy": true}, {"formula": "ScRu2Ga", "space_group": "P4/mmm", "share_of_atoms": 0.312, "formation_energy_eV_per_atom": -0.513, "structure_is_from": "OQMD"}, {"formula": "ScRuGa", "space_group": "P-62m", "share_of_atoms": 0.188, "formation_energy_eV_per_atom": -0.665, "structure_is_by_analogy": true}, {"formula": "ScRu2", "space_group": "P6_3/mmc", "share_of_atoms": 0.047, "formation_energy_eV_per_atom": -0.404, "structure_is_from": "the Materials Project"}], "energy_above_that_mixture_meV_per_atom": -6}, "structure": {"cell": {"a": 6.087}, "sites": [["Sc", "4a", 0, 0, 0], ["Ni", "4c", 0.25, 0.25, 0.25], ["Ru", "4d", 0.75, 0.75, 0.75], ["Ga", "4b", 0.5, 0.5, 0.5]], "relaxed_in": "r²SCAN", "before_relaxation": {"source": "a calculated one from the Open Quantum Materials Database", "space_group": "F-43m", "cell": {"a": 6.129}, "sites": [["Sc", "4a", 0, 0, 0], ["Ni", "4c", 0.25, 0.25, 0.25], ["Ru", "4d", 0.75, 0.75, 0.75], ["Ga", "4b", 0.5, 0.5, 0.5]]}}, "notes_on_the_results": {"notes": ["The formation energy is relative to hcp Sc (ferromagnetic in r²SCAN, unlike the real metal; the moments lower it by about 40 meV per atom), ferromagnetic fcc Ni, hcp Ru and α-Ga.", "The relaxed crystal is itself among the listed phases, one from Alexandria.", "No lower state came from starting with parallel or opposed spins.", "Its electrons could fill whole bands, but these overlap the next by at least 1.05 eV."]}, "run_times": {"relaxation_and_ground_state": ["The learned potential PET-OMat, first guess at the structure, which DFT may not use (4 atoms): 10 s on 4 vCPUs (Intel Xeon).", "r²SCAN single point, 7 runs: from 6 s (4 atoms, 8×8×8 k-mesh, light settings) to 19 s (8 atoms, 256 k-points, spin-polarised, light settings) on 4 vCPUs (AMD EPYC), summing to 82 s.", "r²SCAN relaxation, 2 runs (4 atoms): 9 s (9×9×9 k-mesh, 5 steps) and 25 s (16×16×16 k-mesh, 4 steps) on 4 vCPUs (AMD EPYC).", "r²SCAN single point with band energies (4 atoms, 9×9×9 k-mesh, bands at 132 k-points): 11 s on 4 vCPUs (AMD EPYC).", "Together these used 9.1 vCPU-minutes."]}}